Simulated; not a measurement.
{"formula": "MgRuB4", "space_group": "Pbam", "property": "Mössbauer parameters", "of": {"nucleus": "99Ru"}, "method": {"name": "r²SCAN", "program": "dft", "known_error": "In our tests its isomer shifts missed 11 measured ones by 0.06 mm/s on average, of a range of 1.9."}, "notes": ["The parameters are for atoms at rest. Velocities are for the γ ray of 89.4 keV. The coupling is eQVzz, for the excited level's tabulated quadrupole moment Q of +231 mb (Stone, IAEA, INDC(NDS)-0833, 2021).", "The isomer shift is against Ru metal, from the density at the nucleus by a straight line that is fitted to the measured shifts of 11 sites. Four of those are complex ions, which we calculated in salts of our own choice. We haven't compared this nucleus's calculated couplings with measured ones."], "structure": {"cell": {"a": 5.847, "b": 11.209, "c": 3.424}, "sites": [["Mg", "4g", 0.1272, 0.1503, 0], ["Ru", "4g", 0.1403, 0.4109, 0], ["B", "4h", 0.0187, 0.6958, 0.5], ["B", "4h", 0.1148, 0.5501, 0.5], ["B", "4h", 0.1326, 0.9712, 0.5], ["B", "4h", 0.2052, 0.8141, 0.5]], "relaxed_in": "r²SCAN", "starting_structure": "a calculated one from the Open Quantum Materials Database"}, "values": {"sites": {"Ru": {"isomer_shift_mm_per_s": -0.18, "quadrupole_coupling_mm_per_s": -0.09, "Vzz_1e21_V_per_m2": -1.2, "asymmetry": 0.54, "Vzz_axis": "at 74° to its shortest bond (to B)"}}}, "ground_state": {"method": "r²SCAN", "program": "dft", "energy_above_hull_meV_per_atom": 38, "magnetic_order": "none"}, "notes_on_the_results": {"notes": ["By Löwdin's projections, Ru's d orbitals hold 7.13 electrons, and dxy + dx²−y² − (dxz + dyz)/2 − dz² is −0.22, with z along the axis of Vzz. These counts move charge from anions to cations, so they compare only between sites with like neighbours, and to about 0.03 electron. A positive imbalance makes Vzz more positive, but uneven p orbitals, which aren't counted, often outweigh it."]}, "run_times": {"this_property": ["r²SCAN single point with electric field gradients, 2 runs (24 atoms): 9 s (396 k-points) and 15 s (832 k-points) on 16 vCPUs (AMD EPYC).", "r²SCAN single point (24 atoms, 396 k-points): 16 s on 16 vCPUs (AMD EPYC).", "Together these used 11 vCPU-minutes."]}}